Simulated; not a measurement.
{"formula": "LiCa2NpN4", "space_group": "I4/mmm", "property": "spin–orbit splittings at the band edges", "method": {"name": "r²SCAN with spin–orbit coupling", "program": "dft", "known_error": "In our tests on 11 semiconductors with no atom heavier than tellurium, r²SCAN's split-off energies were typically 5% under the measured ones (in Carrier and Wei, arXiv:cond-mat/0403409), while its gaps are usually too narrow, and its spin splittings have had only one test against measurement (Sakano et al., arXiv:1205.3005)."}, "notes": ["The bands, and so the gap, were made self-consistent with spin–orbit coupling, with no atom moved.", "The crystal has an inversion, which with time reversal keeps every level twofold, so no band's spins are split.", "Coordinates of k are in the reciprocal axes of the conventional cell.", "The remaining notes are on the crystal's structure and ground state.", "The ground state's two gaps alone don't show whether spin–orbit coupling has inverted the bands.", "With spin–orbit coupling a gap in r²SCAN is usually too narrow, unless the bands are inverted, so it needn't be nearer the real one than the gap without."], "caution": "Some of these results are doubtful; see the notes after them.", "values": {"r²SCAN_gap_without_the_coupling_eV": 0.31, "r²SCAN_gap_with_the_coupling_eV": 0.14, "valence_top_at": "zone-boundary point k = (0.5, 0.5, 0)", "conduction_bottom_at": "zone-boundary point k = (0.5, 0.5, 0)", "valence_spin_splitting_meV": 0, "valence_spin_splitting_coefficient_α_eV_Å": 0, "conduction_spin_splitting_meV": 0, "conduction_spin_splitting_coefficient_α_eV_Å": 0}, "structure": {"cell": {"a": 4.583, "c": 10.288}, "sites": [["Li", "2a", 0, 0, 0], ["Ca", "4d", 0, 0.5, 0.25], ["Np", "2b", 0, 0, 0.5], ["N", "4c", 0, 0.5, 0], ["N", "4e", 0, 0, 0.3124]], "relaxed_in": "r²SCAN", "starting_structure": "a calculated one from the Alexandria database"}, "ground_state": {"method": "r²SCAN", "program": "dft", "energy_above_hull_meV_per_atom": 63, "magnetic_order": "none"}, "notes_on_the_results": {"notes": ["In so narrow a gap the coupling may have inverted the bands, which this calculation doesn't check.", "Without the coupling, the conduction edge at the zone-boundary point k = (0.5, 0.5, 0) has three levels within 373 meV. With it, the second pair of levels there lies 155 meV higher than the first, and the third 822 meV higher. The closest fit to one threefold level has a split-off energy of 692 meV, with the reverse of the coupling's sign in p orbitals. That doesn't count as a value, since they may be unrelated f levels of Np.", "Without the coupling, the valence edge isn't a threefold level that lies clear of the other bands, so it gets no split-off energy.", "The remaining notes are on the crystal's structure and ground state.", "In r²SCAN, a gap as narrow as this crystal's is often half the real one, or less."]}, "run_times": {"this_property": ["r²SCAN+SOC single point with band energies (8 atoms, 147 k-points, with a search for the band edges over many further k-points): 15 s on 16 vCPUs (Intel Xeon)."]}}